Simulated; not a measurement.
{"formula": "U2Ta3Ge4", "space_group": "Pnma", "property": "Bader charges", "method": {"name": "r²SCAN, with Bader's analysis of the density", "program": "our DFT code", "known_error": "In our tests on over 100 crystals, our DFT code's and VASP's mean charges of an element differed by 0.01 e in the median, and by about 0.3 e at most, in perchlorates, where our DFT code's match a calculation with all the electrons."}, "notes": ["Sites are numbered by element in the order of the structure's list, and are given only where an element's atoms differ by 0.05 e or more.", "A Bader charge is not an oxidation state: in a salt it's usually smaller, and in an alloy it also counts how the atoms share the space.", "Our own script averages the atoms' charges, and gives any maximum of the density on a bond between two like atoms of a non-metal or metalloid to those atoms.", "Electrons between the atoms, as in an electride, count as an atom's unless the density has a maximum there.", "The values leave out spin–orbit coupling.", "The remaining notes are on the crystal's structure and ground state.", "A partly filled 5f shell has several states in r²SCAN, and a calculation can end in one that is up to 0.1 eV per atom above the lowest, with another gap and another ranking of the magnetic orders. In our tests, r²SCAN's volumes for metals with moments on uranium ran from 4% too small to 7% too large.", "DFT can miss strong correlation in the 5f bands of uranium, so the real states at the Fermi level may be quite different.", "r²SCAN can give a metal moments that are too large, or that the real one lacks, and can choose the wrong order."], "caution": "The crystal's structure or ground state is in some doubt; see the notes after the results.", "structure": {"cell": {"a": 7.017, "b": 13.503, "c": 7.18}, "sites": [["U", "8d", 0.006, 0.0924, 0.168], ["Ta", "4c", 0.1665, 0.25, 0.507], ["Ta", "8d", 0.1611, 0.6254, 0.33], ["Ge", "4c", 0.0411, 0.25, 0.8724], ["Ge", "4c", 0.3064, 0.25, 0.1367], ["Ge", "8d", 0.1701, 0.0446, 0.5404]], "relaxed_in": "r²SCAN", "starting_structure": "a calculated one from the Materials Project"}, "values": {"mean_charges_e": {"U": 1.25, "Ta": 0.8, "Ge": -1.22}, "charges_of_unlike_sites_e": {"Ta1": 0.73, "Ta2": 0.83, "Ge1": -1.22, "Ge2": -1.16, "Ge3": -1.26}, "mean_basin_volumes_Å3": {"U": 21.0, "Ta": 16.6, "Ge": 19.6}}, "ground_state": {"method": "r²SCAN", "program": "our DFT code", "energy_above_hull_meV_per_atom": 0, "magnetic_order": "antiferromagnetic"}, "notes_on_the_results": {"notes": ["The remaining notes are on the crystal's structure and ground state.", "The ground state's moments on uranium are the spins alone, without the orbital moments that spin–orbit coupling brings. The real moments on uranium, and their order, may be quite different, and in many such metals they vanish."]}, "run_times": {"this_property": ["Our DFT code, r²SCAN single point with Bader charges (36 atoms, 144 k-points, spin-polarised): 7.2 min on 16 vCPUs (AMD EPYC)."]}}